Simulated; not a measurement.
{"conductor": "Rh (fcc)", "boundary": "Σ9 (114)[1-10] symmetric tilt boundary", "disorientation_deg": 38.9, "guest": "B", "series": ["The resistance that guests add to the Σ9 (114)[1-10] symmetric tilt boundary of Rh (fcc)", "The resistance that B adds to conductors' grain boundaries"], "method": "Landauer transmission at zero bias between two semi-infinite perfect crystals, from plane-wave PAW DFT in our DFT code, in r²SCAN, PBEsol and LAK (the meta-GGA of Lebeda, Aschebrock and Kümmel), all on one structure. The junction's potential comes from a slab of 121 atoms, with about 15 Å or more of each crystal, k-points that span 38 Å or more, a Gaussian smearing of 0.1 eV and no search for lower electronic states. Each crystal's potential comes from a bulk run of its own. The plane waves fade out smoothly around 450 eV in r²SCAN, 360 eV in PBEsol and 570 eV in LAK. The conductance per area, G, is averaged over the electrons' energies at 300 K, with the atoms at rest, and is summed over 490 inequivalent k-points in r²SCAN, which the program refined. With G₁ and G₂ the perfect crystals' ballistic conductances, the specific resistance is 1/G − (1/G₁ + 1/G₂)/2, a formula that takes the arriving electrons' directions to be randomised. 1 fΩ m² is 10⁻¹⁵ Ω m². Those sizes and methods are of the cell with 3.26 guests per nm². The clean boundary has the same cutoffs, in its own repeat.", "structure_found_by": "The clean boundary is flat, ordered and at 0 K. 1,774 trials on interatomic potentials, ranked by the learned potential PET-MAD, proposed its forms. r²SCAN relaxed the best in a periodic bicrystal, whose boundaries are about 12 Å apart, and this is the lowest that ended soundly, or the simplest that ties with it. It was then set between two perfect crystals at r²SCAN's lattice, which were held at the offset of that bicrystal's grains, and r²SCAN relaxed the 24 Å between them again, in a slab with about 7 Å or more of each. At 0.82 guests per nm², a learned potential proposed the guest's sites, r²SCAN relaxed 7 of them, and the lowest sound one was taken. Each denser cell starts from that site in a smaller repeat, with no new search, so it needn't be the lowest form at its coverage, and whether it would form wasn't calculated. Every cell was relaxed as a bicrystal with guests at one of its two boundaries, whose grains could part and slide, and then between perfect crystals as the clean one was. The guests are an ordered array, and not a random one. The dilute guest had no moment over 0.1 μB, so no cell has spin.", "tests": "On 15 ordered grain boundaries in 11 conductors, 25 Å of each crystal in the slab changed the resistance by at most 0.5%. Relaxing a region about 10 Å thicker around each of those boundaries changed its resistance by at most 2%. As a second code, SIESTA with TBtrans repeated 200 of our smaller ordered boundaries in PBEsol, on the same structures and by the same formula. Of those, 95 had a guest, and 183 were drawn at random. It gave no result on 2 more. Our DFT code's whole resistance differed from SIESTA's by a median 1.3%, and by at most 20%. In seven null tests, in which the guest was the host's own atom in a shaken supercell, the resistance came within 1.5% of the clean boundary's, and our margin for a real change is twice that. Without the refined run, what the guests add in the main method moved by a median 0.2% of the clean boundary's resistance, and by at most 3%, in 51 cells of 19 cases. A null test at copper's coherent twin was then 3.6% off, so without that run the margin is 7% at a boundary that reflects under a tenth.", "lab_check": "We found no usable measurement of what a known amount of an impurity adds to a boundary's resistance. On elemental metals' clean boundaries this method missed its lab check, as in earlier studies, since real polycrystals resisted up to several times as much.", "the_dilute_site": {"about": "In r²SCAN, PBEsol and RPBE, on r²SCAN's structures, scaled to each method's lattice, at a fixed length and at 0 K. A negative energy favours the boundary over the guest's lowest site in the bulk. In 20 tests, twice the area moved such an energy by about 0.04 eV on average (3 to 6% of the mean size), and by 0.2 eV at most. The lab check above isn't of these energies.", "sort": "an added atom", "distance_from_the_boundary's_plane_A": 2.71, "segregation_energy_eV": {"r²SCAN": -0.62, "PBEsol": -0.65, "RPBE": -0.53}}, "by_coverage": [{"guests_per_nm2": 0.82, "guests'_spacing_along_their_rows_and_between_those_A": [10.7, 11.3], "doubts": ["Some of these results are doubtful; see the notes after them."], "results": {"r²SCAN": {"specific_resistance_fOhm_m2": 0.43, "conductance_per_fOhm_m2": 1.175, "perfect_crystal's_ballistic_conductance_per_fOhm_m2": 2.37, "percent_of_channels_reflected": 50.5, "program's_estimate_of_the_k_sum's_error_in_the_conductance_percent": 0.8}, "PBEsol": {"specific_resistance_fOhm_m2": 0.439, "conductance_per_fOhm_m2": 1.158, "perfect_crystal's_ballistic_conductance_per_fOhm_m2": 2.36, "percent_of_channels_reflected": 50.8, "program's_estimate_of_the_k_sum's_error_in_the_conductance_percent": 0.9}, "LAK": {"specific_resistance_fOhm_m2": 0.421, "conductance_per_fOhm_m2": 1.192, "perfect_crystal's_ballistic_conductance_per_fOhm_m2": 2.39, "percent_of_channels_reflected": 50.2, "program's_estimate_of_the_k_sum's_error_in_the_conductance_percent": 0.9}}, "clean_boundary's_specific_resistance_fOhm_m2": {"r²SCAN": 0.41, "PBEsol": 0.419, "LAK": 0.399}, "added_resistance_fOhm_m2": {"r²SCAN": 0.02, "PBEsol": 0.02, "LAK": 0.022}, "added_as_percent_of_the_clean": {"r²SCAN": 5, "PBEsol": 5, "LAK": 5}, "agreement": "All 3 methods with a value have it raise the resistance, by 5%.", "in_r²SCAN": {"guest's_neighbours_within_1.25_times_its_shortest_bonds_A": {"Rh": [2.03, 2.03, 2.09, 2.09, 2.1, 2.1]}, "widening_over_the_clean_boundary_A": 0.05, "grains'_slide_from_the_start_A": 0.01, "largest_change_in_a_distance_under_3.5_A_from_the_start_A": 0.02, "guest's_Bader_charge_e": 0.25}, "notes_on_the_results": {"doubts": ["In r²SCAN and PBEsol and LAK this cell or the clean one lacks the second, refined self-consistent run, so their difference is less sure."]}}, {"guests_per_nm2": 3.26, "guests'_spacing_along_their_rows_and_between_those_A": [2.7, 11.4], "doubts": ["Some of these results are doubtful; see the notes after them."], "results": {"r²SCAN": {"specific_resistance_fOhm_m2": 0.514, "conductance_per_fOhm_m2": 1.068, "perfect_crystal's_ballistic_conductance_per_fOhm_m2": 2.37, "percent_of_channels_reflected": 54.9, "program's_estimate_of_the_k_sum's_error_in_the_conductance_percent": 0.9}, "PBEsol": {"specific_resistance_fOhm_m2": 0.522, "conductance_per_fOhm_m2": 1.056, "perfect_crystal's_ballistic_conductance_per_fOhm_m2": 2.36, "percent_of_channels_reflected": 55.2, "program's_estimate_of_the_k_sum's_error_in_the_conductance_percent": 0.8}, "LAK": {"specific_resistance_fOhm_m2": 0.504, "conductance_per_fOhm_m2": 1.084, "perfect_crystal's_ballistic_conductance_per_fOhm_m2": 2.39, "percent_of_channels_reflected": 54.6, "program's_estimate_of_the_k_sum's_error_in_the_conductance_percent": 0.9}}, "clean_boundary's_specific_resistance_fOhm_m2": {"r²SCAN": 0.41, "PBEsol": 0.419, "LAK": 0.399}, "added_resistance_fOhm_m2": {"r²SCAN": 0.105, "PBEsol": 0.103, "LAK": 0.105}, "added_as_percent_of_the_clean": {"r²SCAN": 26, "PBEsol": 25, "LAK": 26}, "agreement": "All 3 methods with a value have it raise the resistance, by 25% to 26%.", "in_r²SCAN": {"guest's_neighbours_within_1.25_times_its_shortest_bonds_A": {"Rh": [2.06, 2.06, 2.1, 2.1, 2.1, 2.15]}, "widening_over_the_clean_boundary_A": 0.19, "grains'_slide_from_the_start_A": 0.12, "largest_change_in_a_distance_under_3.5_A_from_the_start_A": 0.19, "guest's_Bader_charge_e": 0.26}, "notes_on_the_results": {"doubts": ["In r²SCAN and PBEsol and LAK this cell or the clean one lacks the second, refined self-consistent run, so their difference is less sure."]}}], "the_boundary": {"about": "In r²SCAN, for the clean boundary in the periodic bicrystal. A bond joins atoms within 3.24 Å. An atom is disturbed if its neighbours lie, as a root mean square, over a tenth of the shortest bond from their places in either grain.", "lattice_constants_A": [3.801, 3.801, 3.801], "energy_J_m2": 1.258, "excess_volume_A3_per_A2": 0.16, "repeat's_area_A2": 30.6, "the_boundary's_plane_is": "a glide plane", "disturbed_atoms_per_nm2": 45.7, "net_bonds_missing_per_nm2": 6.5, "shortest_distances_A": {"bicrystal": {"Rh–Rh": 2.57}, "bulk": {"Rh–Rh": 2.69}}}, "structure_at_3.26_guests_per_nm2": {"guest's_place_among_the_atoms_between_counted_from_0": 21, "repeat_in_the_plane_A": [[2.6874, 0.0, 0.0], [0.0, 11.4019, 0.0]], "lower_crystal": {"fills_the_heights_below_A": 0.065, "vectors_A": [[-2.6874, 0.0, 0.0], [0.0, -11.4019, 0.0], [1.3437, -4.4341, 0.4479]], "atoms_A": [["Rh", 2.016, 2.841, 6.112]]}, "atoms_between_A": [["Rh", 0.672, 3.474, 0.288], ["Rh", 2.016, 10.442, 0.745], ["Rh", 0.672, 6.007, 1.177], ["Rh", 2.016, 1.578, 1.637], ["Rh", 0.672, 8.539, 2.078], ["Rh", 2.016, 4.105, 2.522], ["Rh", 0.672, 11.085, 2.985], ["Rh", 2.016, 6.635, 3.41], ["Rh", 0.673, 2.216, 3.885], ["Rh", 2.016, 9.168, 4.31], ["Rh", 0.673, 4.732, 4.759], ["Rh", 2.016, 0.308, 5.215], ["Rh", 0.673, 7.255, 5.64], ["Rh", 2.016, 2.842, 6.157], ["Rh", 0.673, 9.812, 6.524], ["Rh", 2.016, 5.344, 6.988], ["Rh", 0.673, 0.971, 7.455], ["Rh", 2.016, 7.918, 7.85], ["Rh", 0.673, 3.456, 8.437], ["Rh", 2.016, 10.387, 8.828], ["Rh", 0.673, 6.052, 9.124], ["B", 0.673, 0.451, 9.491], ["Rh", 0.673, 8.453, 10.117], ["Rh", 2.017, 1.788, 10.308], ["Rh", 2.016, 4.39, 10.598], ["Rh", 0.673, 10.757, 11.342], ["Rh", 0.673, 6.429, 11.7], ["Rh", 0.673, 3.091, 12.432], ["Rh", 2.016, 8.58, 12.473], ["Rh", 2.016, 0.872, 13.016], ["Rh", 2.016, 5.28, 13.583], ["Rh", 0.673, 10.142, 14.099], ["Rh", 2.016, 2.921, 14.68], ["Rh", 0.673, 7.415, 14.719], ["Rh", 2.016, 0.479, 15.552], ["Rh", 0.673, 4.89, 15.866], ["Rh", 2.016, 9.276, 16.252], ["Rh", 0.673, 2.357, 16.864], ["Rh", 2.016, 6.791, 17.114], ["Rh", 0.673, 11.179, 17.69], ["Rh", 2.016, 4.271, 18.128], ["Rh", 0.673, 8.667, 18.512], ["Rh", 2.016, 1.694, 19.049], ["Rh", 0.673, 6.167, 19.412], ["Rh", 2.016, 10.564, 19.911], ["Rh", 0.673, 3.61, 20.352], ["Rh", 2.016, 8.046, 20.774], ["Rh", 0.672, 1.062, 21.266], ["Rh", 2.016, 5.516, 21.666], ["Rh", 0.672, 9.933, 22.144], ["Rh", 2.016, 2.971, 22.584], ["Rh", 0.672, 7.405, 23.022], ["Rh", 2.016, 0.431, 23.491], ["Rh", 0.672, 4.869, 23.914], ["Rh", 2.016, 9.298, 24.375]], "upper_crystal": {"fills_the_heights_above_A": 24.597, "vectors_A": [[2.6874, 0.0, 0.0], [0.0, 11.4019, 0.0], [-1.3437, 4.4341, 0.4479]], "atoms_A": [["Rh", 0.672, 8.665, 18.55]]}}, "run_times": ["r²SCAN relaxation between two leads, in our DFT code (86 atoms): 10 s on one H200.", "r²SCAN relaxation of a bicrystal and its third vector, in our DFT code, 2 runs (216 to 217 atoms): 97 to 635 s each on 32 vCPUs (AMD EPYC, AMD EPYC 9755).", "r²SCAN relaxation between two leads, in our DFT code, in which at least one calculation stopped for want of memory: 868 s on 32 vCPUs (AMD EPYC 9755).", "r²SCAN relaxation between two leads, in our DFT code (345 atoms): 63 s on one H100.", "r²SCAN transmission in our DFT code (481 atoms): 1,287 s on one H100.", "PBEsol transmission in our DFT code (481 atoms): 1,179 s on one H100.", "LAK transmission in our DFT code (481 atoms): 3,399 s on one H100.", "r²SCAN transmission in our DFT code, 2 runs (120 to 121 atoms): 892 to 1,823 s each on 32 vCPUs (AMD EPYC 9755, Intel Xeon).", "PBEsol transmission in our DFT code, 2 runs (120 to 121 atoms): 817 to 2,134 s each on 32 vCPUs (AMD EPYC 9755).", "LAK transmission in our DFT code, 2 runs (120 to 121 atoms): 1,144 to 3,035 s each on 32 vCPUs (AMD EPYC 9755, Intel Xeon).", "r²SCAN relaxation of a bicrystal and its third vector, in our DFT code, 2 runs (54 to 55 atoms): 46 to 150 s each on 16 vCPUs (Intel Xeon, Intel Xeon 6975P-C).", "r²SCAN relaxation between two leads, in our DFT code (87 atoms): 395 s on 32 vCPUs (Intel Xeon)."]}